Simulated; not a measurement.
{"material": "amorphous SiO₂/largely crystalline HfO₂ with an oxide layer of 50% Gd and 50% Sm, at 3.6×10¹⁴ cations/cm²", "family": "thinner and thicker dipole layers between amorphous silica and largely crystalline hafnia", "design": {"dopant": "Sm", "codopant": "Gd", "share": 50, "cations": 4}, "added_cations_1e14_per_cm2": {"Gd": 1.81, "Sm": 1.81}, "method": "Learned potentials made this structure. NEP89 quenched the two films, and PET-MAD relaxed them, and then, with every mass set to 25 u, melted the middle of the stack at 5000 K, held it at 3200 K for 4.5 ps, cooled it to 1400 K in 9 ps and then to 100 K, and relaxed it. r²SCAN in VASP at 420 eV (PAW, Γ point, dipole correction) then relaxed it for up to 12 steps, towards 0.12 eV/Å. Atoms tagged 0 stayed where the potentials put them, and those tagged 2 moved as one body. A threshold shift is the vacuum step of a blank, which is the same stack with a layer of HfO₂, less this stack's. The learned potential is poor for open 4f shells, so it melted Y in place of Gd, and only the DFT relaxation tells the two apart. There Gd is trivalent, with its 4f electrons held in the core, so their levels are left out of the gap. The learned potential is poor for open 4f shells, so it melted Y in place of Sm, and only the DFT relaxation tells the two apart. There Sm is trivalent, with its 4f electrons held in the core, so their levels are left out of the gap. Our DFT code has no PAW file of Eu, Gd or Yb with 4f in the core, so VASP calculated these cells. The undoped ones are our DFT code's. The blank's layer has as many cations as this one. What HSE06 adds to the blank is taken from a blank with eight. No cell was tested for whether bonds still join the silica to the hafnia.", "check_against_measurements": "At this dose the method failed its check. With La, Al and Y, mean shifts from the blank were 0.165 V off, where predicting no shift gives 0.166, though the three came out in the measured order. From the stack with no layer, which wasn't the check's zero, they were 0.05 V off. The measured values were interpolated or scaled from other doses, and the other elements and quantities are unchecked at this one. Measured with Gd alone, in other stacks: about −0.35 V from a cap of unknown dose, though +0.11 V without the gate's silicon overlayer (Caraveo-Frescas et al., Applied Physics Letters, 2012). No measured shift was compared for Sm.", "limits": "There is no silicon channel, gate metal or fixed charge, and the layer was put at the interface by hand. The potentials have no explicit long-range electrostatics. PET-MAD's energies favour large dipoles more than r²SCAN's do, so it probably exaggerates differences between layers. The slab's free faces can set its gap. The melt's height is fixed by an assumed volume for each oxide, which the added thickness mostly repeats.", "note": "This is one small glass. Its step scatters from glass to glass by 0.6 to 1.2 V, depending on the layer, so only the mean of many is a prediction. A state's shares are of its weight inside VASP's PAW spheres, and another division would give other shares.", "caution": "Some of these results are doubtful; see the notes after them.", "zero_of_the_shifts": "The blank only adds HfO₂ to HfO₂, which should shift nothing, yet its vacuum step lies 0.21 ± 0.05 V from that of the stack with no layer, for an unknown cause. So the zero of these shifts is unsure by about that much, and those from the blank were mostly more negative than the measured ones.", "threshold_shift_of_all_cells_V": {"mean": -0.301, "standard_error": 0.076, "cells": 128, "mean_from_the_stack_with_no_layer": -0.088}, "r2SCAN": {"vacuum_step_hafnia_less_silica_eV": -0.898, "slab_gap_eV": 4.486, "highest_filled_state_shares": {"Si": 0.01, "O": 0.96, "Hf": 0.0, "Sm": 0.01, "Gd": 0.02}, "lowest_empty_state_shares": {"Si": 0.0, "O": 0.14, "Hf": 0.86, "Sm": 0.0, "Gd": 0.0}, "threshold_shift_V": -0.459, "largest_force_left_eV_per_angstrom": 0.657, "dopants": {"Gd": {"effective_coordination_number": 5.12, "oxygen_bond_angstrom": 2.326, "share_of_its_oxygens_on_Si": 0.82, "share_of_its_oxygens_on_Hf": 0.55}, "Sm": {"effective_coordination_number": 5.44, "oxygen_bond_angstrom": 2.329, "share_of_its_oxygens_on_Si": 0.58, "share_of_its_oxygens_on_Hf": 0.67}}, "Si_O_Si_bridges": 41, "oxygens_on_one_Si": 15, "O_O_bonds": 0}, "structure_from_the_learned_potentials": {"cell_angstrom": [10.5, 10.5, 28.0], "elements": "Si Si O O O O Si Si O Si Si Si O O Si O O O O O Si Si Si O Si Si O O Si Si O Si O O O O O Si Si O O O O O O O O O O O Si O Si O O O Si O O O Si O O O O O O O O Si Si O O O O O O O O Hf Hf O Hf Hf O O Hf O O Hf Hf O O O Hf O O O O O O O Hf O O Hf Hf Hf Hf O O Hf Hf O O O Hf Hf O O O O O O Hf O O Hf Hf O O O O Hf O O Hf O O O Hf O Hf O O O Sm O Gd O Gd O Sm O", "tags": "0101000101110111110101010110000011101111000110111011010110100001100110101222221122222221122112121212111111122221122122211121221212122111112211111111111111", "positions_angstrom": [[0.085, 1.847, 6.363], [0.955, 8.007, 9.34], [5.733, 1.923, 9.026], [9.457, 4.514, 12.799], [9.48, 2.924, 5.732], [9.494, 8.159, 6.303], [8.336, 3.964, 6.359], [1.952, 9.242, 12.07], [6.788, 7.422, 6.074], [4.932, 5.128, 13.685], [4.052, 3.313, 11.562], [1.846, 1.765, 12.644], [6.843, 3.628, 5.784], [3.407, 2.109, 12.462], [4.919, 8.989, 11.023], [3.536, 9.023, 11.849], [6.085, 8.32, 11.912], [1.501, 0.347, 11.879], [8.656, 5.58, 6.255], [8.242, 7.634, 13.246], [0.212, 9.227, 6.654], [10.121, 3.399, 11.775], [4.4, 2.756, 8.631], [1.071, 5.097, 14.287], [8.275, 7.118, 6.735], [8.708, 7.374, 9.837], [1.12, 8.722, 10.776], [4.267, 8.167, 5.292], [3.259, 9.254, 6.042], [3.869, 7.798, 8.41], [1.657, 8.867, 5.931], [5.261, 3.991, 6.045], [6.953, 9.423, 14.607], [7.83, 6.475, 10.91], [1.579, 8.519, 13.44], [4.216, 2.88, 5.42], [4.772, 8.043, 9.716], [6.067, 1.378, 10.546], [7.081, 7.073, 12.24], [3.627, 3.3, 9.977], [1.594, 2.156, 5.814], [10.28, 0.24, 6.167], [2.362, 7.375, 8.838], [3.998, 4.726, 12.338], [1.205, 3.084, 11.899], [8.092, 7.309, 8.355], [8.56, 1.448, 9.358], [5.568, 3.728, 14.19], [5.604, 2.764, 11.451], [3.715, 9.208, 7.613], [6.796, 0.256, 15.51], [8.63, 8.862, 10.362], [5.203, 6.975, 5.971], [7.564, 1.441, 14.696], [8.313, 3.641, 7.94], [8.209, 7.768, 17.134], [8.428, 9.038, 13.99], [0.012, 2.103, 7.965], [10.283, 6.907, 9.585], [4.516, 6.73, 7.411], [3.172, 1.799, 6.091], [5.078, 5.465, 5.346], [3.427, 1.845, 7.702], [9.468, 2.06, 12.459], [9.774, 3.601, 10.201], [3.462, 0.288, 5.535], [4.916, 3.97, 7.658], [6.237, 5.903, 12.986], [5.171, 0.027, 10.603], [9.313, 2.744, 8.833], [10.036, 4.672, 14.415], [0.502, 9.185, 8.273], [9.094, 10.176, 13.045], [4.403, 4.277, 20.895], [1.927, 2.522, 22.653], [4.736, 6.026, 22.707], [9.986, 2.519, 22.708], [1.927, 6.024, 22.654], [5.675, 9.658, 18.7], [9.445, 6.049, 17.304], [3.293, 9.523, 21.18], [7.176, 9.525, 22.652], [5.881, 7.772, 22.282], [0.629, 4.269, 22.283], [4.403, 0.774, 20.896], [1.875, 7.774, 20.694], [0.628, 7.77, 22.281], [3.035, 6.108, 18.96], [7.701, 0.163, 16.882], [0.632, 0.77, 22.283], [8.544, 9.522, 21.18], [4.078, 6.015, 14.772], [2.926, 0.644, 17.043], [9.656, 0.771, 20.895], [4.195, 9.471, 17.317], [7.126, 7.77, 20.694], [10.154, 0.934, 16.541], [1.927, 9.522, 22.653], [0.539, 9.627, 18.539], [7.177, 6.025, 22.654], [5.481, 4.417, 16.967], [3.04, 9.441, 19.022], [6.769, 4.281, 18.547], [5.695, 6.054, 18.817], [5.78, 2.359, 18.446], [1.598, 7.752, 18.531], [1.67, 4.342, 18.559], [3.292, 6.026, 21.18], [5.878, 0.773, 22.282], [4.735, 9.523, 22.707], [7.173, 2.522, 22.652], [9.866, 1.065, 14.468], [9.484, 9.39, 17.238], [9.986, 6.02, 22.705], [1.876, 4.273, 20.697], [5.405, 7.813, 17.019], [8.542, 2.52, 21.181], [8.543, 6.021, 21.18], [4.733, 2.526, 22.708], [8.308, 9.537, 19.057], [3.03, 2.555, 18.995], [0.473, 6.084, 18.845], [9.653, 4.269, 20.896], [8.332, 2.369, 18.944], [3.293, 2.525, 21.18], [7.125, 0.772, 20.696], [0.54, 2.474, 18.631], [5.878, 4.274, 22.284], [9.576, 2.792, 17.25], [7.123, 4.274, 20.697], [8.206, 6.042, 19.038], [1.876, 0.775, 20.695], [9.654, 7.772, 20.893], [6.82, 7.774, 18.577], [9.263, 5.791, 15.26], [0.242, 4.393, 17.084], [6.931, 0.757, 18.688], [2.907, 4.455, 16.986], [4.404, 7.775, 20.893], [9.986, 9.52, 22.707], [1.721, 0.833, 18.61], [8.185, 4.285, 17.184], [4.323, 6.022, 17.238], [2.888, 7.804, 16.856], [1.273, 1.494, 14.12], [5.293, 0.455, 16.086], [9.3, 0.221, 10.915], [9.641, 3.128, 15.014], [1.906, 6.942, 14.868], [0.28, 7.678, 16.876], [7.239, 2.858, 13.074], [9.499, 9.388, 15.182], [4.195, 2.609, 16.933], [7.288, 1.11, 11.542]]}, "structure_after_r2SCAN": {"cell_angstrom": [10.5, 10.5, 28.0], "elements": "Si Si O O O O Si Si O Si Si Si O O Si O O O O O Si Si Si O Si Si O O Si Si O Si O O O O O Si Si O O O O O O O O O O O Si O Si O O O Si O O O Si O O O O O O O O Si Si O O O O O O O O Hf Hf O Hf Hf O O Hf O O Hf Hf O O O Hf O O O O O O O Hf O O Hf Hf Hf Hf O O Hf Hf O O O Hf Hf O O O O O O Hf O O Hf Hf O O O O Hf O O Hf O O O Hf O Hf O O O Sm O Gd O Gd O Sm O", "tags": "0101000101110111110101010110000011101111000110111011010110100001100110101222221122222221122112121212111111122221122122211121221212122111112211111111111111", "positions_angstrom": [[0.085, 1.847, 6.363], [0.997, 8.032, 9.352], [5.733, 1.923, 9.026], [9.988, 4.644, 12.64], [9.48, 2.924, 5.732], [9.494, 8.159, 6.303], [8.336, 3.964, 6.359], [2.264, 9.321, 11.933], [6.788, 7.422, 6.074], [5.252, 5.138, 13.655], [4.457, 3.371, 11.478], [2.252, 1.822, 12.483], [6.843, 3.628, 5.784], [3.819, 2.17, 12.395], [5.258, 9.011, 10.883], [3.828, 9.212, 11.594], [6.214, 8.128, 11.872], [1.854, 0.426, 11.714], [8.656, 5.58, 6.255], [8.536, 7.663, 13.16], [0.212, 9.227, 6.654], [10.499, 3.434, 11.675], [4.4, 2.756, 8.631], [1.786, 4.966, 13.954], [8.275, 7.118, 6.735], [8.783, 7.39, 9.805], [1.236, 8.81, 10.743], [4.267, 8.167, 5.292], [3.259, 9.254, 6.042], [3.869, 7.798, 8.41], [1.657, 8.867, 5.931], [5.261, 3.991, 6.045], [7.387, 9.583, 14.37], [8.031, 6.426, 10.888], [1.975, 8.568, 13.305], [4.216, 2.88, 5.42], [4.903, 8.057, 9.618], [6.591, 1.415, 10.357], [7.34, 7.02, 12.244], [3.766, 3.368, 9.994], [1.594, 2.156, 5.814], [10.28, 0.24, 6.167], [2.362, 7.375, 8.838], [4.409, 4.794, 12.25], [1.563, 3.063, 11.652], [8.092, 7.309, 8.355], [8.287, 1.567, 9.372], [5.718, 3.669, 14.215], [6.019, 2.895, 11.265], [3.715, 9.208, 7.613], [7.276, 0.392, 15.302], [8.72, 8.891, 10.32], [5.203, 6.975, 5.971], [8.078, 1.598, 14.55], [8.313, 3.641, 7.94], [8.772, 7.949, 16.935], [8.851, 9.094, 13.827], [0.012, 2.103, 7.965], [10.348, 6.919, 9.571], [4.516, 6.73, 7.411], [3.172, 1.799, 6.091], [5.078, 5.465, 5.346], [3.427, 1.845, 7.702], [9.827, 2.147, 12.413], [9.937, 3.51, 10.148], [3.462, 0.288, 5.535], [4.916, 3.97, 7.658], [6.692, 5.745, 13.034], [5.824, -0.064, 10.466], [9.313, 2.744, 8.833], [10.715, 4.752, 14.201], [0.502, 9.185, 8.273], [9.595, 10.174, 12.862], [4.981, 4.516, 20.637], [2.504, 2.76, 22.395], [5.314, 6.265, 22.449], [10.563, 2.758, 22.45], [2.505, 6.263, 22.396], [6.214, 9.91, 18.454], [10.055, 6.269, 17.143], [3.871, 9.762, 20.922], [7.753, 9.764, 22.394], [6.458, 8.011, 22.024], [1.207, 4.508, 22.025], [4.981, 1.013, 20.638], [2.453, 8.013, 20.436], [1.206, 8.009, 22.023], [3.61, 6.343, 18.738], [8.155, 0.256, 16.672], [1.209, 1.008, 22.025], [9.122, 9.761, 20.922], [4.507, 6.161, 14.667], [3.466, 0.853, 16.796], [10.233, 1.01, 20.637], [4.714, 9.694, 17.074], [7.704, 8.009, 20.436], [10.559, 1.11, 16.346], [2.504, 9.761, 22.395], [1.115, 9.88, 18.305], [7.755, 6.264, 22.396], [6.084, 4.743, 16.708], [3.605, 9.68, 18.792], [7.347, 4.54, 18.272], [6.277, 6.305, 18.58], [6.383, 2.599, 18.052], [2.17, 8.007, 18.322], [2.27, 4.538, 18.331], [3.87, 6.265, 20.922], [6.456, 1.011, 22.024], [5.313, 9.762, 22.449], [7.751, 2.761, 22.394], [10.271, 1.163, 14.303], [10.02, 9.611, 17.06], [10.564, 6.259, 22.447], [2.453, 4.512, 20.439], [5.957, 8.062, 16.79], [9.12, 2.759, 20.923], [9.121, 6.26, 20.922], [5.311, 2.765, 22.45], [8.87, 9.776, 18.823], [3.587, 2.795, 18.772], [1.058, 6.317, 18.618], [10.231, 4.507, 20.638], [8.887, 2.618, 18.69], [3.871, 2.764, 20.922], [7.703, 1.011, 20.438], [1.115, 2.668, 18.358], [6.456, 4.513, 22.026], [10.133, 3.016, 17.034], [7.701, 4.513, 20.439], [8.785, 6.245, 18.814], [2.454, 1.014, 20.437], [10.232, 8.01, 20.635], [7.359, 8.018, 18.336], [10.264, 6.089, 15.016], [0.815, 4.607, 16.9], [7.456, 0.997, 18.446], [3.46, 4.729, 16.754], [4.982, 8.014, 20.635], [10.563, 9.759, 22.449], [2.324, 1.077, 18.381], [8.771, 4.56, 16.9], [4.873, 6.288, 17.012], [3.426, 8.033, 16.654], [1.669, 1.568, 13.954], [5.766, 0.605, 15.8], [9.641, 0.245, 10.764], [10.179, 3.302, 14.859], [2.138, 6.983, 14.81], [0.823, 7.928, 16.702], [7.577, 3.024, 12.947], [9.914, 9.511, 15.014], [4.805, 2.874, 16.396], [7.604, 1.19, 11.646]]}, "notes_on_the_results": {"known_limit": "Where our DFT code holds a lanthanide's 4f shell in the core, it uses pslibrary's PAW files with an added f projector. That projector was set by agreement with VASP, so a repeat in VASP isn't wholly independent. "}, "run_times": ["melt and quench of 2 cells with the learned potential PET-MAD, 64 runs (154 atoms): 2,703 to 4,880 s each on 4 vCPUs (AMD EPYC).", "r²SCAN relaxation in VASP, 128 runs (154 atoms): 825 to 3,685 s each on 16 vCPUs (AMD EPYC, Intel Xeon).", "HSE06 single point in VASP, 4 runs (154 atoms): 1,452 to 1,565 s each on 16 vCPUs (AMD EPYC)."]}